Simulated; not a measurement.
{"formula": "Ca3Cu2O4Br2", "space_group": "I4/mmm", "property": "dielectric response", "method": {"name": "r²SCAN+rVV10 finite displacements for the vibrations and the Born charges, by forces and Berry phases, and HSE06 perturbation theory for the electronic permittivity, at 0 K, in its magnetic order and averaged over that order's domains", "program": "dft", "known_error": "In our tests of this method on magnetic insulators in which HSE06 gave a value, most of them with a U, the electronic permittivity was typically 5% from the measured one (12 crystals, whose mean errors reached 10%), and the static one typically 7% (15, many measured at room temperature, whose mean errors reached 21%), but no tested crystal was made of layers or chains."}, "notes": ["Perturbation theory here doesn't take r²SCAN with spin, so the electronic permittivity is HSE06's, on the same structure.", "The indices and the reflectance, at normal incidence, hold well below the gap and above the vibrations, and the polarisability is by Clausius and Mossotti's relation. A single permittivity is a mean over directions, and the single index and the reflectance follow from the mean electronic permittivity. The principal indices are listed lowest first, and the birefringence is their spread.", "Tensors have x along a and y in the plane of a and b, and a Born tensor is that of the atom at its site's listed position, with a row for each direction of the field. An element's sites are numbered in the structure's order.", "The listed frequencies are harmonic, at Γ and transverse, with each degenerate set given once. Stability away from Γ wasn't calculated.", "The remaining notes are on the crystal's structure and ground state.", "Without a U, the gap in r²SCAN+rVV10 of a compound with moments on an open d shell can be several times too narrow.", "r²SCAN+rVV10 can choose the wrong magnetic order, or give one to a crystal that really has none."], "caution": "Some of these results are doubtful; see the notes after them.", "structure": {"cell": {"a": 3.838, "c": 23.416}, "sites": [["Ca", "2a", 0, 0, 0], ["Ca", "4e", 0, 0, 0.1326], ["Cu", "4e", 0, 0, 0.4348], ["O", "8g", 0, 0.5, 0.0675], ["Br", "4e", 0, 0, 0.3078]], "relaxed_in": "r²SCAN+rVV10", "starting_structure": "a calculated one from the Materials Project"}, "values": {"static_permittivity": 9.86, "electronic_permittivity": 4.21, "ionic_permittivity": 5.66, "refractive_index": 2.05, "principal_refractive_indices": [1.916, 2.116, 2.116], "birefringence": 0.2, "reflectance_below_the_gap": 0.119, "electronic_polarisability_Å3_per_formula_unit": 21.3, "static_permittivity_tensor": [[10.7, 0, 0], [0, 10.7, 0], [0, 0, 8.14]], "electronic_permittivity_tensor": [[4.48, 0, 0], [0, 4.48, 0], [0, 0, 3.67]], "born_charges_e": [{"site": "Ca1", "mean": 2.34, "tensor": [[2.36, 0, 0], [0, 2.36, 0], [0, 0, 2.31]]}, {"site": "Ca2", "mean": 2.44, "tensor": [[2.5, 0, 0], [0, 2.5, 0], [0, 0, 2.31]]}, {"site": "Cu", "mean": 1.87, "tensor": [[2.42, 0, 0], [0, 2.42, 0], [0, 0, 0.76]]}, {"site": "O", "mean": -2.12, "tensor": [[-3.07, 0, 0], [0, -1.8, 0], [0, 0, -1.48]]}, {"site": "Br", "mean": -1.25, "tensor": [[-1.24, 0, 0], [0, -1.24, 0], [0, 0, -1.26]]}], "infrared_active_frequencies_cm-1": [84, 120, 166, 171, 214, 314, 344, 359, 617], "permittivity_that_each_adds": [0.48, 0.5, 0.44, 0.32, 1.63, 0.27, 1.05, 0.41, 0.56], "other_optical_frequencies_cm-1": [58, 94, 113, 138, 191, 201, 232, 279, 352, 425, 614], "highest_polar_longitudinal_frequency_cm-1": 685}, "ground_state": {"method": "r²SCAN+rVV10", "program": "dft", "energy_above_hull_meV_per_atom": 0, "magnetic_order": "antiferromagnetic"}, "notes_on_the_results": {"notes": ["Of the 5.66 that the ions add to the mean permittivity, 1.63 comes from the vibration at 214 cm⁻¹ (kinetic energy 68% Ca and 26% Cu), 1.05 from that at 344 cm⁻¹ (84% O and 15% Cu) and 0.56 from that at 617 cm⁻¹ (87% O and 13% Cu). The lowest vibration that adds 0.1 or more is at 84 cm⁻¹ (60% Br, 19% Cu and 12% Ca), and adds 0.48. The polar vibrations' mean frequency, weighted by what each adds and taken over inverse squares, is 177 cm⁻¹.", "The lowest optical vibration's kinetic energy is 56% Br, 21% Ca and 15% Cu, and the highest one's 87% O and 13% Cu.", "Where the gap without exact exchange is narrow or closed, as it is here, HSE06's electronic permittivity can be far off.", "Whether it has a gap depends on its magnetic state, since it is a metal in at least one other that was tried.", "The structure's symmetry forbids piezoelectricity.", "For comparison, the crystal was relaxed again and calculated wholly in PBEsol, with a U of 7 eV on Cu, without dispersion forces. Its volume there is 1.3% larger. Its gap on the k-mesh is then 0.86 eV. That gives a mean electronic permittivity of 5.90 and a static one of 12.4, with the lowest vibration at 49 cm⁻¹. That relaxation, and any run in PBEsol with phonons or Berry phases, count in this record's times, but not in its values."]}, "run_times": {"this_property": ["r²SCAN+rVV10 finite-difference Γ-point phonons with their ground state (22 atoms, 64 k-points, spin-polarised): 3.6 min on 16 vCPUs (AMD EPYC).", "r²SCAN+rVV10 single point with Berry-phase polarisation, 15 runs (22 atoms, 7×7×7 k-mesh, spin-polarised): 24 s to 2.7 min each on 16 vCPUs, summing to 21 min.", "HSE06 single point (22 atoms, 32 k-points, spin-polarised): 65 s on 16 vCPUs (AMD EPYC).", "HSE06 DFPT permittivity and Born charges with their ground state (22 atoms, 32 k-points, further k-points of its own for the field's response, spin-polarised): 10 min on 32 vCPUs (AMD EPYC).", "PBEsol+U single point, 4 runs (22 atoms, spin-polarised): from 10 s (20 k-points, light settings) to 19 s (36 k-points) on 4 vCPUs (AMD EPYC), summing to 60 s.", "PBEsol+U search for the lowest filling of the orbitals, 2 runs (22 atoms, 9 k-points, spin-polarised, light settings): 7 to 18 s each on 4 vCPUs (AMD EPYC).", "PBEsol+U relaxation, 2 runs (22 atoms, spin-polarised): 13 s (100 k-points, 2 steps) and 19 s (36 k-points, 7 steps) on 16 vCPUs (AMD EPYC).", "PBEsol+U single point with band energies, 4 runs (22 atoms, 100 k-points, spin-polarised): from 17 s (bands at 17 k-points) to 44 s (bands at 91 k-points) on 16 vCPUs (AMD EPYC), summing to 1.9 min.", "PBEsol+U DFPT Γ-point phonons, permittivity and Born charges with their ground state (22 atoms, 72 k-points, further k-points of its own for the field's response, spin-polarised): 3.6 min on 16 vCPUs (AMD EPYC).", "Together these used 14 vCPU-hours."]}}